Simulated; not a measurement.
{"formula": "Cs2OsO2Br4", "space_group": "I4/mmm", "property": "Bader charges", "method": {"name": "r²SCAN+rVV10, with Bader's analysis of the density", "program": "our DFT code", "known_error": "In our tests on over 100 crystals, our DFT code's and VASP's mean charges of an element differed by 0.01 e in the median, and by about 0.3 e at most, in perchlorates, where our DFT code's match a calculation with all the electrons."}, "notes": ["A Bader charge is not an oxidation state: in a salt it's usually smaller, and in an alloy it also counts how the atoms share the space.", "Our own script averages the atoms' charges, and gives any maximum of the density on a bond between two like atoms of a non-metal or metalloid to those atoms.", "The values leave out spin–orbit coupling.", "The remaining notes are on the crystal's structure and ground state.", "The gap in r²SCAN+rVV10 is typically 20 to 30% too narrow, by our tests."], "structure": {"cell": {"a": 7.44, "c": 10.169}, "sites": [["Cs", "4d", 0, 0.5, 0.25], ["Os", "2a", 0, 0, 0], ["O", "4e", 0, 0, 0.1705], ["Br", "8h", 0.2433, 0.2433, 0]], "relaxed_in": "r²SCAN+rVV10", "starting_structure": "a calculated one, made by putting other elements into a structure from the Materials Project or the Crystallography Open Database and relaxing it with the learned potential PET-OMat"}, "values": {"mean_charges_e": {"Cs": 0.86, "Os": 1.91, "O": -0.82, "Br": -0.5}, "mean_basin_volumes_Å3": {"Cs": 38.0, "Os": 13.0, "O": 20.1, "Br": 36.8}}, "ground_state": {"method": "r²SCAN+rVV10", "program": "our DFT code", "energy_above_hull_meV_per_atom": 33, "magnetic_order": "none"}, "run_times": {"this_property": ["Our DFT code, r²SCAN+rVV10 single point with Bader charges (9 atoms, 5×5×5 k-mesh): 31 s on 4 vCPUs (Intel Xeon)."]}}